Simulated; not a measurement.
{"formula": "Ir", "space_group": "P6_3/mmc", "property": "phonon-limited electrical resistivity", "method": {"name": "Harmonic phonons and their coupling to the electrons by linear response in PBEsol, with spin–orbit coupling, and then the Boltzmann equation, whose result our own script scales to the converged plasma energy", "program": "dft", "known_error": "In our tests on 16 heavy metals it gave 0.6 to 1.3 times the measured resistivities, and typically 0.85 times."}, "notes": ["The mesh of phonons stands for a supercell 14 Å wide. The electrons' smearing of 0.4 eV, with which the phonons were calculated, can hide a weak charge-density wave. For the sums over the Fermi surface, the phonons and their coupling were interpolated onto a much denser mesh.", "The resistivity that is given without an axis is the inverse of the conductivity's mean over directions, the mean free path is a mean too, and the plasma energy a root mean square.", "In our tests on 19 superconductors, which were without spin–orbit coupling, λ in PBEsol missed the value inferred from experiment by a factor of 1.4 on average.", "It's in PBEsol since we don't run r²SCAN's linear response with spin–orbit coupling."], "caution": "Some of these results are doubtful; see the notes after them.", "structure": {"cell": {"a": 2.721, "c": 8.878}, "sites": [["Ir", "2a", 0, 0, 0], ["Ir", "2c", "1/3", "2/3", 0.25]], "relaxed_in": "r²SCAN", "starting_structure": "a calculated one from the Open Quantum Materials Database"}, "values": {"resistivity_300K_microohm_cm": 9.4, "resistivity_by_axis_300K_microohm_cm": {"a": 8.8, "c": 11}, "resistivity_rise_300K_percent_per_K": 0.36, "resistivity_77K_microohm_cm": 1.4, "resistivity_of_8nm_wire_along_best_of_three_axes_300K_microohm_cm": 13, "current_weighted_mean_free_path_300K_nm": 5.5, "drude_lifetime_300K_fs": 8.4, "electronic_thermal_conductivity_by_wiedemann_franz_300K_W_per_m_K": 78, "plasma_energy_eV": 7.9, "plasma_energy_by_axis_eV": {"a": 8.2, "c": 7.0}, "root_mean_square_fermi_speed_1e6_m_per_s": 0.58, "states_of_both_spins_at_fermi_level_per_eV_per_atom": 1.0, "electron_phonon_coupling_lambda": 0.46, "transport_electron_phonon_coupling": 0.51, "phonon_energy_below_which_half_of_the_transport_coupling_lies_meV": 18, "phonon_energy_below_which_half_of_the_resistivity_at_77K_lies_meV": 17}, "measured": ["Measured on Ir (fcc, Fm-3m): electron–phonon coupling constant 0.35.", "Measured on Ir (phase not stated): electron–phonon coupling constant 0.34 (by McMillan's formula, from Tc and Debye temperature, mu* = 0.13).", "Measured on Ir (Fm-3m): electron–phonon coupling constant 0.34 (by McMillan's formula, from Tc and Debye temperature with mu* = 0.13).", "Measured on Ir (Fm-3m): resistivity 4.7 μΩ cm (polycrystal, 273 K, handbook value).", "Measured on Ir (fcc, Fm-3m): resistivity 5.3 μΩ cm (273 K).", "Measured on Ir (Fm-3m): resistivity 5.3 μΩ cm (298 K, near room temperature).", "Measured on Ir (Fm-3m): resistivity 5.1 μΩ cm (295 K, residual resistivity subtracted).", "Measured on Ir (ccp, Fm-3m): resistivity 4.71 μΩ cm (273 K).", "Measured on Ir (Fm-3m): resistivity 4.71 μΩ cm (wrought metal).", "Measured on Ir (fcc, Fm-3m): resistivity 5.1 μΩ cm (293 K).", "Measured on Ir (Fm-3m): resistivity 5.29 μΩ cm (electrical conductivity)."], "ground_state": {"method": "r²SCAN", "program": "dft", "energy_above_hull_meV_per_atom": 40, "magnetic_order": "none"}, "notes_on_the_results": {"notes": ["The values aren't for the structure given, but for the one to which it relaxes again in PBEsol without spin–orbit coupling, where its volume is 1.1% smaller.", "In μΩ cm, the resistivity is 1207 times the transport coupling, λ_tr, over the square of the plasma energy in eV, times 0.96 for how fully 300 K excites the phonons, and times 0.99 for the rest: the current favours the states that scatter least, and the bands change within kT of the Fermi level. The rise with temperature and the value at 77 K are by Ziman's formula, which at 77 K lay 10 to 80% above the full Boltzmann equation in our tests.", "The wire is a square one along a, the best of three directions at right angles, whose walls scatter every electron diffusely. Wires in other directions may differ: in our two tests on cubic metals, they gave up to 7% more in NiAl, and about twice as much in ReO₃.", "The mean free path isn't scaled to the converged plasma energy, and its convergence with the mesh for the Fermi surface wasn't checked. With an eighth of the points on the mesh for the Fermi surface, the resistivity comes out 2% lower, and changes by up to 3% along single directions, and the wire's differs by 1%. The full mesh's density of states is within 3% of the converged one. The phonons' own mesh wasn't refined. At q = (0.5, 0, 0) and q = (0.5, 0, 0.5) in the reciprocal axes of the cell that is given, where a distortion would double the primitive cell, the phonons are merely interpolated, so an instability there could be missed.", "The remaining notes are on the crystal's structure and ground state.", "Another structure of this formula, a measured one (COD 9008470) in space group Fm-3m, lies 40 meV per atom below the crystal."]}, "run_times": {"this_property": ["PBEsol single point (4 atoms, 243 k-points): 4 s on 4 vCPUs (Intel Xeon).", "PBEsol relaxation, 2 runs (4 atoms): 4 s (980 k-points, 6 steps) and 15 s (4,608 k-points, 4 steps) on 4 vCPUs.", "PBEsol+SOC DFPT electron–phonon coupling with its ground state, Boltzmann resistivity and Eliashberg equations (4 atoms, 400 k-points, 50-point q-mesh, 10,800-point fine k- and q-mesh): 11 min on 60 vCPUs (Intel Xeon).", "Together these used 11 vCPU-hours."]}}